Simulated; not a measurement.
{"formula": "BaZrS3", "space_group": "Pnma", "property": "the electronic and static permittivities, Born charges and optical vibrations at Γ", "method": {"name": "the dielectric response, starting from the crystal as relaxed in BLYP", "program": "our DFT code", "run_in": "BLYP", "as_run": ["Our DFT code calculated the response to a field and the vibrations at Γ by perturbation theory in BLYP, for the relaxed crystal."], "by_quantity": ["birefringence: BLYP, of the electrons alone, at long wavelengths; in size", "refractive index: BLYP, of the electrons alone, at long wavelengths"], "in_general": "Perturbation theory gives the electronic permittivity and, except in most magnets, the Born charges. Where it can't take the ground state's functional, another stands in. Harmonic vibrations give the ions' part. Against measurements, r²SCAN's electronic permittivity was typically 5% off (HSE06's 2%), at worst 31% high or 66% low, and the top frequency 3%. Across 120 crystals, r²SCAN's static permittivity was typically 4% off below 20, and 21% above. Our DFT code gives the electrons' response and force constants. A repeat uses VASP. Our own scripts take slopes where runs give only forces or Berry phases, impose symmetry and sum rules, find the modes, and apply Gonze and Lee's formulas.", "caveats": ["In our tests r²SCAN's ε∞ was 7% above measurement in GaAs, but 29% in Cu₂O, whose band edge has d states."]}, "notes": ["Our DFT code calculated the response to a field and the vibrations at Γ by perturbation theory in BLYP, for the relaxed crystal."], "caution": "Some of these results are doubtful; see the notes after them.", "structure": {"cell": {"a": 7.28, "b": 10.177, "c": 7.15}, "sites": [["Ba", "4c", 0.0506, 0.25, 0.4892], ["Zr", "4a", 0, 0, 0], ["S", "4c", 0.4909, 0.25, 0.567], ["S", "8d", 0.211, 0.5351, 0.7109]], "relaxed_in": "BLYP", "starting_structure": "a calculated one from the Materials Project"}, "values": {"electronic_permittivity": 8.97, "static_permittivity": 274.4, "refractive_index": 2.995, "birefringence": 0.03, "lowest_optical_vibration_at_Γ_in_cm⁻¹": 27, "highest_vibration_at_Γ_without_the_longitudinal_shift_in_cm⁻¹": 385, "highest_vibration_at_Γ_with_the_longitudinal_shift_in_cm⁻¹": 385}, "notes_on_the_results": {"notes": ["Electronic permittivity ε∞, with the ions held: 9.02 along a, 9.03 along b and 8.86 along c, with a mean of 8.97. Well below the gap and above the vibrations, the mean gives a refractive index of 2.995, and the birefringence is 0.030. In BLYP, whose gaps are usually too narrow, the least direct gap is only 1.16 eV, so the index and the figures that follow from it may be too large. In our tests r²SCAN's ε∞ was 7% above measurement in GaAs, but 29% in Cu₂O, whose band edge has d states.", "Born charges in e, as means over directions: Ba +2.70, Zr +7.75, S1 −3.49 (principal values −6.34, −2.22 and −1.92), S2 −3.47 (principal values −6.23, −2.12 and −2.07).", "Static permittivity, with the ions free and the cell held: 207 along a, 229 along b and 388 along c, with a mean of 274. Of the 265 that the ions add to the mean, 116 comes from the vibration at 32 cm⁻¹ (kinetic energy 73% Zr, 16% S and 10% Ba), 56.1 from that at 47 cm⁻¹ (71% Zr, 18% S and 11% Ba) and 45.7 from that at 27 cm⁻¹ (88% Zr). The polar vibrations' mean frequency, weighted by what each adds and taken over inverse squares, is 36 cm⁻¹.", "Optical vibrations at Γ, without the longitudinal shift, run from 27 to 385 cm⁻¹, and number 57. The lowest one's kinetic energy is 88% Zr, and the highest one's 100% S. With the field that a long polar wave brings, the polar vibrations reach 354 cm⁻¹ at most, so the highest frequency is still the 385 of one that isn't polar."], "on_the_method": {"caveats": ["In BLYP, whose gaps are usually too narrow, the least direct gap is only 1.16 eV, so the index and the figures that follow from it may be too large."]}}, "run_times": {"this_calculation": ["Our DFT code, BLYP DFPT Γ-point phonons, permittivity and Born charges with their ground state (20 atoms, 54 k-points, 245-point k-mesh for the density and further k-points of its own for the field's response): 4.6 min on 16 vCPUs (Intel Xeon).", "Our DFT code, BLYP DFPT Γ-point phonons with their ground state (20 atoms, 200 k-points): 1.7 min on 16 vCPUs (AMD EPYC).", "Together these used 1.7 vCPU-hours."]}}